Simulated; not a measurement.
{"what": "The passage of one N₂ molecule from the gas through monolayer h-BN with a 13-atom hole (the three rings about one B) whose 9 rim atoms each carry one H.", "series": ["Gases through monolayer h-BN with a 13-atom hole (the three rings about one B) whose 9 rim atoms each carry one H (the gas changes)", "N₂ through openings in monolayer h-BN (the opening changes)"], "method": "Plane-wave PAW DFT in VASP 6.6.1, with Gaussian smearing of 0.01 eV, and a correction of the energy for the cell's dipole. Structures, and every value that names no other method, are from r²SCAN+rVV10 on Γ alone, at its own lattice constant. Structures, paths and vibrations are on quicker settings (450 eV, coarser grids and softer datasets), and the values under energies are single points at 500 eV. At each minimum and top the next lower total moment was tried too. So was the next higher, if the free guest and the empty sheet have that much, if moments were opposed, or if the gap for turning a spin was under 1.2 eV. Where a low-lying state had two or more unpaired electrons on separate atoms, one start with those opposed was tried as well. The values of HSE06+D3(BJ), rev-vdW-DF2, RPBE+D3(0) are single points at those structures, from r²SCAN+rVV10's lowest spin state and any of another total within 0.4 eV, and not their own minima or saddles. D3 is added by the library dftd3, with no three-body term. The periodic cell is neutral, with one guest, and the sheet free-standing, with no substrate or field. Spin is collinear, with no spin–orbit coupling. Energies are static, with no zero-point or thermal terms, except where they say so.", "search": "The learned potential PET-MAD-S 1.6 proposed the structures. It relaxed the gas from 36 random places and turns within the sheet, each at a fixed height and within 4.0 Å of the defect's middle, and from ten above it. From 2 of the lowest of those in which the gas and the sheet stayed whole, it pulled the gas out to both sides, which gave 2 whole ways through. r²SCAN+rVV10 followed the lowest 2 unlike ones from end to end, by our own optimiser: each image was relaxed across the path, with a spring to its proposed place, and the saddles of any highest humps were then converged with no spring. A saddle's order was tested only in the gas's own vibrations. Minima were relaxed in r²SCAN+rVV10 with every atom free and the cell fixed. No way was tried on which the gas comes out in pieces or changes atoms with the sheet, and reactions weren't searched for, so a lower route or minimum may exist.", "lab_check": "This kind missed four of its five marks against measurements, in r²SCAN+rVV10, one of them only for want of two rates. The barriers out of bilayer silica's cage for Ar, Kr and Xe are 1% under, 11% over and 22% over those that we infer from release temperatures on Ru (Zhong et al., Adv. Funct. Mater. 29, 1806583), so their rise from Ar to Xe is 57% too steep. Ten wells on graphene are 19% deeper in all than values scaled from graphite's, and neon's twice as deep. Three wells' heights are within 4%. Of twelve measured limits on rates through perfect sheets, ten are met, and for two we have no rate. We found no measured barrier for a known vacancy, boundary or hole, so those are unchecked.", "known_errors": "The search can miss a lower path or minimum. Eight random cases were searched again, harder and from another seed: seven gave the same within 2 meV, and one a top 16% higher. In cells 1.8 times as large, three cases on graphene and h-BN had tops and wells within 7%. The other functionals are at the main one's lattice constant, so part of their spread is strain. In graphene and h-BN, RPBE gains about 0.8 eV for each Å by which the sheet's bonds lengthen in all, which can be most of a low barrier, and rev-vdW-DF2 a third of that. On the chalcogenides that turns the relaxations' noise into up to 0.01 eV, or all of helium's well. ", "definitions": "Energies count from the free, relaxed gas and the empty sheet, unless they say otherwise. The path runs from above the sheet to below it. A height is that of the gas's centre of mass over the sheet's middle plane, as that lies about the opening. A well is a minimum in which the gas is whole, and none of its atoms lies within 1.2 times their covalent radii's sum of one of the sheet's. A minimum that fails that test counts as bonded, but for a noble gas's. The energy that is simply called the well's is that of the lowest before the path's first hump, or where the faces are alike, of any deeper one after its last, whose mirror image would come first. One within the opening is any between the first and last humps, and can lie outside the sheet. The contacts are the shortest, and the tightest for the atoms' covalent radii, and needn't be whole shells. An element's widening is the mean move, away from the gas and within the sheet's plane, of its atom that is nearest to the gas and any up to 0.3 Å further. A tilt is the angle of the molecule's axis from the upward normal.", "empty_sheet": {"cell": "B41N42H9", "lattice_constant_A": 2.498, "faces_are_alike": true, "widest_straight_channel_radius_to_the_nuclei_A": 2.93, "buckling_A": 0.76, "cell_moment_muB": 0, "gap_between_the_cells_levels_at_Γ_eV": {"r²SCAN+rVV10": 5.05, "HSE06+D3(BJ)": 5.57}, "about": "This is the lowest form that was found from starts near the plain cut. One whose atoms have hopped to other sites could be lower.", "largest_move_as_the_opening_relaxed_A": 0.74}, "free_gas": {"bonds_A": ["N–N 1.098"], "moment_muB": 0}, "outcome": "In r²SCAN+rVV10 the path's images show no hump of over 0.02 eV, so no saddle was climbed.", "energies": {"well_over_the_free_gas_eV": {"r²SCAN+rVV10": -0.133, "HSE06+D3(BJ)": -0.132, "rev-vdW-DF2": -0.12, "RPBE+D3(0)": -0.162}}, "agreement": {"well_over_the_free_gas": "The 4 functionals span 0.042 eV (32% of r²SCAN+rVV10's value), and agree on the sign."}, "well": {"height_A": -1.05, "from_the_axis_A": 0.08, "tilt_degrees": 44, "own_bonds_A": ["N–N 1.099"], "closest_contacts_A": ["N to H 2.70", "N to H 2.78", "N to H 2.82", "N to H 2.99", "N to H 3.00", "N to H 3.05"], "bader_charge_e": 0.0, "largest_move_of_a_sheet_atom_A": 0.1, "cell_moment_muB": 0, "gap_between_the_cells_levels_at_Γ_eV": {"r²SCAN+rVV10": 3.45, "HSE06+D3(BJ)": 4.66}}, "path": {"about": "In r²SCAN+rVV10 on the quicker settings, with the smearing's entropy. Here energies count from the first image, in which the gas is already near the sheet, at about -0.05 eV from the free gas. The images include the saddles that were climbed. The others are only roughly relaxed, on springs, and can lie a few per cent over those. Of two humps that mirror each other only one was climbed.", "images_height_A": [3.77, 3.24, 2.7, 2.19, 1.77, 1.32, 0.88, 0.4, -0.11, -0.62, -1.12, -1.55, -1.9, -2.19, -2.7, -3.23, -3.77], "images_eV": [0.0, -0.02, -0.04, -0.06, -0.07, -0.08, -0.08, -0.08, -0.08, -0.08, -0.08, -0.08, -0.07, -0.06, -0.04, -0.01, 0.01], "images_tilt_degrees": [13, 11, 12, 16, 14, 13, 23, 41, 46, 46, 43, 34, 24, 25, 27, 29, 31]}, "structures": {"about": "Cartesian positions in Å, from r²SCAN+rVV10, of the guest and then of 30 of the sheet's atoms about its way.", "cell": [[14.99, 8.654, 0.0], [-14.99, 8.654, 0.0], [0.0, 0.0, 14.0]], "empty": ["B 3.76 -2.17 0.02", "N 3.79 -0.75 -0.03", "B 5.00 0.00 -0.08", "B -3.77 2.18 -0.01", "N -3.75 3.60 -0.10", "B -2.50 4.33 -0.18", "N -1.25 3.66 -0.31", "B 0.00 4.35 -0.30", "N 1.25 3.67 -0.37", "B 3.78 2.18 -0.23", "B -2.51 -4.33 0.29", "N -1.25 -5.06 0.25", "B 0.00 -4.37 0.26", "N 1.24 -5.05 0.17", "B 2.50 -4.33 0.11", "N 2.54 -2.91 0.09", "B -3.77 -2.17 0.31", "N -2.55 -2.91 0.39", "B -5.00 0.00 0.18", "N -3.80 -0.75 0.32", "N -4.99 1.45 0.08", "H -1.68 -2.41 0.45", "H -2.93 -0.25 0.37", "H -2.74 1.58 -0.01", "H -1.25 2.66 -0.36", "H 1.25 2.66 -0.43", "H 2.75 1.58 -0.31", "H 2.92 -0.24 -0.04", "H 1.67 -2.40 0.10", "H 0.00 -3.17 0.36"], "well": ["N -0.32 -0.33 -0.65", "N 0.18 0.24 -1.45", "B 3.76 -2.17 0.09", "N 3.79 -0.75 0.04", "B 5.00 0.00 -0.03", "B -3.77 2.18 -0.06", "N -3.75 3.60 -0.14", "B -2.50 4.33 -0.23", "N -1.25 3.67 -0.38", "B 0.00 4.35 -0.35", "N 1.25 3.67 -0.42", "B 3.78 2.18 -0.22", "B -2.50 -4.33 0.28", "N -1.25 -5.06 0.26", "B 0.00 -4.37 0.30", "N 1.25 -5.06 0.20", "B 2.50 -4.33 0.16", "N 2.54 -2.91 0.16", "B -3.77 -2.17 0.29", "N -2.55 -2.91 0.36", "B -5.00 0.00 0.14", "N -3.79 -0.75 0.28", "N -4.99 1.45 0.04", "H -1.68 -2.41 0.42", "H -2.92 -0.25 0.33", "H -2.74 1.58 -0.08", "H -1.25 2.66 -0.44", "H 1.25 2.67 -0.51", "H 2.74 1.58 -0.29", "H 2.92 -0.24 0.05", "H 1.67 -2.41 0.20", "H 0.00 -3.18 0.40"]}, "run_times": ["r²SCAN+rVV10 relaxations of the perfect sheet's unit in VASP, at eight lattice constants (2 atoms): 412 s on 8 vCPUs (AMD EPYC).", "starting structures, relaxed by the learned potential PET-MAD-S 1.6, 2 runs (92 atoms): 110 to 411 s each on 4 vCPUs (AMD EPYC).", "r²SCAN+rVV10 relaxation in VASP, with any trials of other spin states, 7 runs (92 to 94 atoms): 647 to 10,265 s each on 16 vCPUs (AMD EPYC, Intel Xeon).", "r²SCAN+rVV10 relaxation in VASP, with any trials of other spin states (2 atoms): 235 s on 8 vCPUs (AMD EPYC).", "a search for resting places and paths, by the learned potential PET-MAD-S 1.6 (94 atoms): 1,471 s on 8 vCPUs (AMD EPYC).", "r²SCAN+rVV10 relaxation of one image across its path, in VASP, 37 runs (94 atoms): 273 to 758 s each on 16 vCPUs (AMD EPYC, Intel Xeon).", "single points in VASP, with any trials of other spin states, by r²SCAN+rVV10, rev-vdW-DF2, RPBE+D3(0), 2 runs (92 to 94 atoms): 758 to 786 s each on 16 vCPUs (AMD EPYC, Intel Xeon).", "single points in VASP, with any trials of other spin states, by r²SCAN+rVV10, HSE06+D3(BJ), 2 runs (92 to 94 atoms): 531 to 539 s each on 32 vCPUs (AMD EPYC).", "the guest's vibrations by finite differences, in r²SCAN+rVV10, in VASP (2 atoms): 489 s on 8 vCPUs (AMD EPYC).", "single points in VASP, with any trials of other spin states, by r²SCAN+rVV10, rev-vdW-DF2, RPBE+D3(0) (2 atoms): 232 s on 8 vCPUs (AMD EPYC).", "single points in VASP, with any trials of other spin states, by r²SCAN+rVV10, HSE06+D3(BJ) (2 atoms): 195 s on 8 vCPUs (AMD EPYC).", "single points in VASP, with any trials of other spin states, by r²SCAN+rVV10 (2 atoms): 56 s on 8 vCPUs (AMD EPYC)."]}